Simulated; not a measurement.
{"series": "Ions by the loss of Me from AlMe3L (L neutral), in the gas", "what_changes": "the ligand L", "about": "These values are gathered from the members' own records, and the series may have further members that aren't given here. A pair of members is compared in the methods that have both. The methods disagree on it if two put it in opposite orders, each by more than any stated margin, and it's otherwise too close to tell if one is within that margin. Signs are counted likewise. A percentage is null where the mean size is within the margin. Agreement between methods doesn't show that they're right.", "quantities": [{"quantity": "the threshold at 0 K of dissociative attachment, with the electron on what is lost, in eV"}, {"quantity": "the threshold at 0 K of dissociative ionisation, in eV", "methods_and_checks": ["A threshold is the least energy that an electron has to bring for the parts at rest, with no barrier or resonance calculated, and a negative one means that the step gives out energy. Single points in PySCF, in a triple-zeta basis with diffuse functions (quadruple zeta for CCSD(T)), on ωB97X-D3(BJ) structures, with a shared spin–orbit shift and, unless the value is vertical, zero-point energy. A member may never have been made. Each ion has the lowest form that any start reached. Other isomers weren't searched for, and may lie lower. The check that follows covers only the members that are marked as within it. On 16 measured thresholds of dissociative ionisation (of halomethanes, three hydrides and three carbonyls), ωB97M-V is off by a mean of 0.25 eV (2.1%), which passes the limit of 3% that was set beforehand, as do its trends."], "members": [{"member": "e⁻ + AlMe3(C2H4) → AlMe2(C2H4)⁺ + CH3 + 2 e⁻ (L = C2H4, ethylene)", "ωB97M-V": 8.92, "PBE0-D3(BJ)": 8.84, "r²SCAN-D4": 8.76, "B2GP-PLYP-D3(BJ)": 8.84, "CCSD(T)": 8.97}, {"member": "e⁻ + AlMe3(CO) → AlMe2(CO)⁺ + CH3 + 2 e⁻ (L = CO, carbonyl)", "ωB97M-V": 9.24, "PBE0-D3(BJ)": 9.19, "r²SCAN-D4": 9.12, "B2GP-PLYP-D3(BJ)": 9.14, "CCSD(T)": 9.28}, {"member": "e⁻ + AlMe3(PH3) → AlMe2(PH3)⁺ + CH3 + 2 e⁻ (L = PH3, phosphine)", "ωB97M-V": 8.77, "PBE0-D3(BJ)": 8.67, "r²SCAN-D4": 8.58, "B2GP-PLYP-D3(BJ)": 8.65, "CCSD(T)": 8.78}, {"member": "e⁻ + AlMe3(AsH3) → AlMe2(AsH3)⁺ + CH3 + 2 e⁻ (L = AsH3, arsine)", "ωB97M-V": 8.83, "PBE0-D3(BJ)": 8.73, "r²SCAN-D4": 8.65, "B2GP-PLYP-D3(BJ)": 8.72, "CCSD(T)": 8.84}, {"member": "e⁻ + AlMe3(NH3) → AlMe2(NH3)⁺ + CH3 + 2 e⁻ (L = NH3, ammine)", "ωB97M-V": 8.53, "PBE0-D3(BJ)": 8.46, "r²SCAN-D4": 8.38, "B2GP-PLYP-D3(BJ)": 8.45, "CCSD(T)": 8.59}, {"member": "e⁻ + AlMe3(NHMe2) → AlMe2(NHMe2)⁺ + CH3 + 2 e⁻ (L = NHMe2, dimethylamine)", "ωB97M-V": 8.37, "PBE0-D3(BJ)": 8.28, "r²SCAN-D4": 8.2, "B2GP-PLYP-D3(BJ)": 8.27, "CCSD(T)": 8.42}, {"member": "e⁻ + AlMe3(NMe3) → AlMe2(NMe3)⁺ + CH3 + 2 e⁻ (L = NMe3, trimethylamine)", "ωB97M-V": 8.32, "PBE0-D3(BJ)": 8.23, "r²SCAN-D4": 8.15, "B2GP-PLYP-D3(BJ)": 8.21, "CCSD(T)": 8.37}, {"member": "e⁻ + AlMe3(py) → AlMe2(py)⁺ + CH3 + 2 e⁻ (L = py, pyridine)", "ωB97M-V": 8.03, "PBE0-D3(BJ)": 7.96, "r²SCAN-D4": 7.89, "B2GP-PLYP-D3(BJ)": 7.94, "CCSD(T)": 8.09}, {"member": "e⁻ + AlMe3(NCMe) → AlMe2(NCMe)⁺ + CH3 + 2 e⁻ (L = NCMe, acetonitrile)", "ωB97M-V": 8.16, "PBE0-D3(BJ)": 8.09, "r²SCAN-D4": 8.0, "B2GP-PLYP-D3(BJ)": 8.1, "CCSD(T)": 8.25}, {"member": "e⁻ + AlMe3(OH2) → AlMe2(OH2)⁺ + CH3 + 2 e⁻ (L = OH2, aqua)", "ωB97M-V": 8.59, "PBE0-D3(BJ)": 8.53, "r²SCAN-D4": 8.45, "B2GP-PLYP-D3(BJ)": 8.49, "CCSD(T)": 8.64}, {"member": "e⁻ + AlMe3(OMe2) → AlMe2(OMe2)⁺ + CH3 + 2 e⁻ (L = OMe2, dimethyl ether)", "ωB97M-V": 8.33, "PBE0-D3(BJ)": 8.26, "r²SCAN-D4": 8.18, "B2GP-PLYP-D3(BJ)": 8.22, "CCSD(T)": 8.36}, {"member": "e⁻ + AlMe3(thf) → AlMe2(thf)⁺ + CH3 + 2 e⁻ (L = thf, tetrahydrofuran)", "ωB97M-V": 8.13, "PBE0-D3(BJ)": 8.06, "r²SCAN-D4": 7.96, "B2GP-PLYP-D3(BJ)": 8.02, "CCSD(T)": 8.17}, {"member": "e⁻ + AlMe3(SMe2) → AlMe2(SMe2)⁺ + CH3 + 2 e⁻ (L = SMe2, dimethyl sulfide)", "ωB97M-V": 8.49, "PBE0-D3(BJ)": 8.39, "r²SCAN-D4": 8.3, "B2GP-PLYP-D3(BJ)": 8.39, "CCSD(T)": 8.53}], "agreement": {"margin": 0.05, "all methods": {"on_each_member's_sign": {"agree": 13, "disagree": 0}, "on_each_pair's_order": {"agree": 72, "disagree": 0, "too_close_to_tell": 6}}, "PBE0-D3(BJ) against ωB97M-V": {"on_each_member's_sign": {"agree": 13, "disagree": 0}, "on_each_pair's_order": {"agree": 73, "disagree": 0, "too_close_to_tell": 5}, "mean_difference": -0.0785, "mean_absolute_difference_as_percent_of_the_mean_size": 0.9, "mean_absolute_difference_in_changes_between_members_as_percent_of_their_mean_size": 4.6}, "r²SCAN-D4 against ωB97M-V": {"on_each_member's_sign": {"agree": 13, "disagree": 0}, "on_each_pair's_order": {"agree": 73, "disagree": 0, "too_close_to_tell": 5}, "mean_difference": -0.161, "mean_absolute_difference_as_percent_of_the_mean_size": 1.9, "mean_absolute_difference_in_changes_between_members_as_percent_of_their_mean_size": 5.9}, "B2GP-PLYP-D3(BJ) against ωB97M-V": {"on_each_member's_sign": {"agree": 13, "disagree": 0}, "on_each_pair's_order": {"agree": 72, "disagree": 0, "too_close_to_tell": 6}, "mean_difference": -0.0977, "mean_absolute_difference_as_percent_of_the_mean_size": 1.1, "mean_absolute_difference_in_changes_between_members_as_percent_of_their_mean_size": 4.5}, "CCSD(T) against ωB97M-V": {"on_each_member's_sign": {"agree": 13, "disagree": 0}, "on_each_pair's_order": {"agree": 72, "disagree": 0, "too_close_to_tell": 6}, "mean_difference": 0.0446, "mean_absolute_difference_as_percent_of_the_mean_size": 0.5, "mean_absolute_difference_in_changes_between_members_as_percent_of_their_mean_size": 5.7}}}, {"quantity": "the threshold at 0 K of dissociative attachment, with the electron on what remains, in eV"}]}